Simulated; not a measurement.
{"formula": "KSF5", "space_group": "Pnma", "property": "refractive index and optical absorption", "method": {"name": "r²SCAN by independent particles, moved to HSE06's gap, without excitons, local fields, phonons or spin–orbit coupling", "program": "dft", "known_error": "In our tests on 54 crystals with direct gaps over 1.2 eV, it missed the refractive index measured below the gap by 3% on average, while Abbe numbers were about a quarter too high, and absorption near the edge was often only half the measured."}, "notes": ["The onsets rest on HSE06's gap, which is too narrow in such halides, and leave out excitons, which lower a real edge and so take back part of that error. In our tests on five, that gap lay from 1.5 eV under the measured edge of absorption to 0.3 above it.", "The remaining notes are on the crystal's structure and ground state.", "The gap of a halide in r²SCAN is typically 25 to 35% too narrow, by our tests."], "caution": "The crystal's structure or ground state is in some doubt; see the notes after the results.", "values": {"refractive_index_at_long_wavelengths": 1.5, "electronic_permittivity": 2.26, "refractive_index_at_589_nm": 1.51, "refractive_index_at_589_nm_by_polarisation": {"along a": 1.43, "along b": 1.56, "along c": 1.55}, "birefringence_at_long_wavelengths": 0.12, "birefringence_at_589_nm": 0.127, "abbe_number": 57, "onset_of_direct_absorption_at_1_per_μm_eV": 6.67, "onset_above_band_gap_eV": 0.08, "onset_of_direct_absorption_at_10_per_μm_eV": 7.1, "direct_absorption_at_589_nm_per_μm": 0, "efficiency_of_an_ideal_solar_cell_0.5_μm_thick_by_direct_absorption_percent": 0.0}, "structure": {"cell": {"a": 9.641, "b": 5.871, "c": 7.379}, "sites": [["K", "4c", 0.1562, 0.25, 0.1494], ["S", "4c", 0.0949, 0.25, 0.651], ["F", "4c", 0.2528, 0.25, 0.7195], ["F", "8d", 0.0715, 0.0369, 0.8179], ["F", "8d", 0.1504, 0.0427, 0.4984]], "relaxed_in": "r²SCAN", "starting_structure": "a guess, made by putting other elements into another crystal's structure, and relaxing or resizing it with learned potentials"}, "ground_state": {"method": "r²SCAN", "program": "dft", "energy_above_hull_meV_per_atom": 0, "magnetic_order": "none"}, "notes_on_the_results": {"notes": ["Every transition is moved up by 1.19 eV, which makes the least direct gap 6.58 eV, as in HSE06. That is also its band gap.", "The transition across r²SCAN's least direct gap, at Γ, is forbidden or nearly so: its Kane energy 2|p|²/m is under 0.01 eV. The first transition at that point whose mean Kane energy is 1 eV or more lies 1.03 eV higher.", "Some polarisation reaches 1 per μm at 6.64 eV, and at 7.05 eV all of them do, a spread of 0.41 eV. By axis, it is first reached at 6.64 eV along a, 7.05 eV along b and 6.94 eV along c.", "Up to 14 eV, the mean ε₂, smoothed by 0.1 eV, has peaks of 0.98 at 7.6 eV, 5.2 at 8.4 eV, 1.3 at 10.3 eV and 3.7 at 12.3 eV.", "The remaining notes are on the crystal's structure and ground state.", "Learned potentials relaxed some other structures of this formula and put them higher, and DFT didn't calculate them, so one may still be lower."]}, "run_times": {"this_property": ["HSE06 single point with band energies (28 atoms, 18 k-points, bands at 6 k-points): 43 s on 16 vCPUs (Intel Xeon).", "r²SCAN single point with independent-particle optics (28 atoms, 54 k-points, 188 bands, k·p interpolation between the k-points): 2.0 min on 4 vCPUs (Intel Xeon).", "r²SCAN single point with independent-particle optics (28 atoms, 54 k-points, 1 k-point for the optics, 55 empty bands): 36 s on 4 vCPUs (Intel Xeon).", "Together these used 22 vCPU-minutes."]}}